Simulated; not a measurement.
{"formula": "YZr3F15", "space_group": "P-1", "property": "Bader charges", "method": {"name": "r²SCAN, with Bader's analysis of the density", "program": "our DFT code", "known_error": "In our tests on over 100 crystals, our DFT code's and VASP's mean charges of an element differed by 0.01 e in the median, and by about 0.3 e at most, in perchlorates, where our DFT code's match a calculation with all the electrons."}, "notes": ["A Bader charge is not an oxidation state: in a salt it's usually smaller, and in an alloy it also counts how the atoms share the space.", "Our own script averages the atoms' charges, and gives any maximum of the density on a bond between two like atoms of a non-metal or metalloid to those atoms.", "The remaining notes are on the crystal's structure and ground state.", "The gap of a halide in r²SCAN is typically 25 to 35% too narrow, by our tests."], "structure": {"cell": {"a": 8.091, "b": 8.089, "c": 16.194, "alpha": 100.18, "beta": 100.1, "gamma": 100.06}, "sites": [["Y", "2i", 0.1769, 0.3241, 0.1257], ["Y", "2i", 0.2514, 0.819, 0.5881], ["Zr", "2i", 0.1751, 0.32, 0.6259], ["Zr", "2i", 0.2484, 0.2467, 0.8747], ["Zr", "2i", 0.2491, 0.2543, 0.3767], ["Zr", "2i", 0.2519, 0.825, 0.0874], ["Zr", "2i", 0.3237, 0.7548, 0.3375], ["Zr", "2i", 0.324, 0.7464, 0.8389], ["F", "2i", 0.0057, 0.7719, 0.6406], ["F", "2i", 0.0063, 0.7744, 0.1392], ["F", "2i", 0.0318, 0.7483, 0.4759], ["F", "2i", 0.046, 0.7539, 0.9853], ["F", "2i", 0.0528, 0.6896, 0.3237], ["F", "2i", 0.0647, 0.6798, 0.8237], ["F", "2i", 0.1503, 0.0609, 0.5933], ["F", "2i", 0.1519, 0.0398, 0.092], ["F", "2i", 0.1808, 0.536, 0.5769], ["F", "2i", 0.1886, 0.5654, 0.0748], ["F", "2i", 0.2216, 0.9946, 0.3601], ["F", "2i", 0.2262, 0.2222, 0.2497], ["F", "2i", 0.2243, 0.2197, 0.7462], ["F", "2i", 0.2224, 0.9901, 0.8638], ["F", "2i", 0.2474, 0.529, 0.7323], ["F", "2i", 0.2571, 0.5494, 0.2367], ["F", "2i", 0.2774, 0.5043, 0.8894], ["F", "2i", 0.2738, 0.5121, 0.3891], ["F", "2i", 0.2758, 0.272, 0.5047], ["F", "2i", 0.2833, 0.2747, 0.0016], ["F", "2i", 0.3118, 0.8525, 0.2211], ["F", "2i", 0.3252, 0.843, 0.7323], ["F", "2i", 0.355, 0.82, 0.4672], ["F", "2i", 0.351, 0.8125, 0.9738], ["F", "2i", 0.4459, 0.3445, 0.6568], ["F", "2i", 0.4622, 0.3518, 0.1613], ["F", "2i", 0.464, 0.0371, 0.1195], ["F", "2i", 0.4737, 0.0416, 0.6341], ["F", "2i", 0.4946, 0.7291, 0.1145], ["F", "2i", 0.496, 0.7112, 0.6082]], "relaxed_in": "r²SCAN", "starting_structure": "a calculated one from the Materials Project"}, "values": {"mean_charges_e": {"Y": 2.45, "Zr": 2.93, "F": -0.75}, "mean_basin_volumes_Å3": {"Y": 11.5, "Zr": 9.5, "F": 14.0}}, "ground_state": {"method": "r²SCAN", "program": "our DFT code", "energy_above_hull_meV_per_atom": 0, "magnetic_order": "none"}, "run_times": {"this_property": ["Our DFT code, r²SCAN single point with Bader charges (76 atoms, 40 k-points): 40 s on 16 vCPUs (AMD EPYC)."]}}